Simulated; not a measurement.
{"formula": "Cs2AcCo2O6", "space_group": "R-3m", "property": "band gap", "method": {"name": "HSE06, without phonons or spin–orbit coupling", "program": "dft", "known_error": "In our tests HSE06 left no gap in two magnets that are measured to have one of about 1 eV or more."}, "notes": ["The calculation keeps the crystal's symmetry, so it could miss a gap that needs orbitals or charges to order, or atoms to pair.", "The remaining notes are on the crystal's structure and ground state.", "r²SCAN+U can choose the wrong magnetic order, or give one to a crystal that really has none."], "caution": "The crystal's structure or ground state is in some doubt; see the notes after the results.", "values": {"band_gap_eV": 0.0, "sizes_of_the_largest_moments_within_atomic_spheres_μB": {"Co": 2.53, "O": 0.24}}, "structure": {"cell": {"a": 6.334, "c": 19.769}, "sites": [["Cs", "6c", 0, 0, 0.2108], ["Co", "6c", 0, 0, 0.413], ["Ac", "3a", 0, 0, 0], ["O", "18h", 0.1574, 0.8426, 0.5879]], "relaxed_in": "r²SCAN+U (U = 2.3 eV on Co)", "starting_structure": "a calculated one from the Alexandria database"}, "ground_state": {"method": "r²SCAN+U", "program": "dft", "energy_above_hull_meV_per_atom": 136, "band_gap_eV": 0.0, "band_gap_with_spin_orbit_eV": 0.0, "magnetic_order": "antiferromagnetic", "kind_of_order_is_decided_in_this_method": false}, "notes_on_the_results": {"notes": ["The bands touch, cross or nearly do, so any gap is under 0.05 eV.", "The band edges aren't followed once the gap has closed, so how far the bands overlap or have crossed is unknown.", "The remaining notes are on the crystal's structure and ground state.", "The magnetic order is undecided, since the lowest states are too close to rank with confidence.", "In its magnetic order, a distortion strains the crystal by up to 1.2% and shifts atoms by up to 0.06 Å, which is averaged out in the structure that is given.", "The ground state's Fermi level lies about 0.2 eV below a gap of about 1.7 eV, with 2 holes between them for every 22 atoms.", "The crystal comes out as a metal with its U, which suits insulators: a U favours moments, and an order of charges or orbitals that would open a gap can be missed."]}, "run_times": {"this_property": ["HSE06 single point with band energies, 2 runs (22 atoms, 9 k-points, bands at 11 k-points, spin-polarised): 83 s to 2.3 min each on 32 vCPUs (Intel Xeon).", "PBEsol+U single point, 6 runs (22 atoms, 9 k-points, spin-polarised): 43 to 85 s each on 4 vCPUs (Intel Xeon), summing to 6.2 min.", "PBEsol+U search for the lowest filling of the orbitals (22 atoms, 9 k-points, spin-polarised, light settings): 1.9 min on 4 vCPUs (Intel Xeon).", "Together these used 2.5 vCPU-hours."]}}